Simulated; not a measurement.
{"formula": "LiSr2(CN2)Br3", "space_group": "Fd-3m", "property": "point defect", "of": {"defect": "Li on Sr's site"}, "method": {"name": "HSE06 supercell at one k-point, with the atoms held where r²SCAN left them after a search in PBEsol, and corrected for its size", "program": "VASP 6.6.1, with our DFT code for the band gap and the permittivities, and pydefect 0.10.1 for the correction", "known_error": "This sort of defect wasn't checked systematically, but donors' levels deeper than 0.1 eV were 0.3 eV from measured ones on average, and anion vacancies' 0.5 eV; it binds localised holes less deeply than our study in r²SCAN, by up to 2 eV in the widest gaps."}, "notes": ["Charges from +1 to −1 were calculated, in a supercell of 72 atoms whose images lie 10.3 Å apart. There, at one mean-value k-point, away from Γ, VASP relaxed seven defect structures with PBEsol, and then, with r²SCAN, the best at each charge that the defect held. A relaxation stops, often at its first step in the second functional, once it is predicted to gain under 4 meV more in the first or 8 meV in the second, and that gain is counted. One that runs out of steps may have up to 50 meV left. The size correction (after Kumagai and Oba) uses a static permittivity of 12.5.", "Only the nearest neighbours are listed, so longer bonds may be left out.", "The remaining notes are on the crystal's structure and ground state.", "The gap in r²SCAN is typically 20 to 30% too narrow, by our tests."], "caution": "Some of these results are doubtful; see the notes after them.", "values": {"host_band_gap_eV": 5.22, "stable_charges": [0, -1], "further_charges_may_be_stable": true, "transition_levels": [{"charges": "0/-1", "above_valence_band_eV": null, "below_conduction_band_eV": null}]}, "structure": {"origin_choice": 2, "cell": {"a": 14.632}, "sites": [["Li", "16c", 0, 0, 0], ["Sr", "32e", 0.2783, 0.2783, 0.2783], ["C", "16d", 0.5, 0.5, 0.5], ["N", "32e", 0.4517, 0.4517, 0.4517], ["Br", "48f", 0.3211, 0.125, 0.125]], "relaxed_in": "r²SCAN", "starting_structure": "a calculated one from the Materials Project"}, "ground_state": {"method": "r²SCAN", "program": "our DFT code", "energy_above_hull_meV_per_atom": 0, "magnetic_order": "none"}, "notes_on_the_results": {"notes": ["VASP then ran HSE06 on two of the defect's structures and on the perfect cell, with the atoms held. Those are the states that were stable in r²SCAN or might become so, and the hybrid hasn't tested any other charge. The valence-band top is the perfect cell's highest level, moved by r²SCAN's step from its k-point to the true top, and the gap of 5.2 eV is HSE06's by our DFT code.", "As the Fermi level rises through the gap, the defect's charge goes from 0 to −1. (0/−1) isn't settled: at a charge of 0, the study in r²SCAN, with self-interaction taken out, traps its hole, and the hybrid binds it less than that study does, and by under 0.6 eV if at all, on a structure from that study. It isn't known whether the defect can turn positive.", "Counting from the valence-band top, the study from r²SCAN's energies, in the same gap, has (0/−1) at 1.12 eV. That study's energy at a charge of 0 isn't plain r²SCAN's, whose self-interaction tends to spread a carrier. The trapped hole's energy is taken from its orbital, as calculated in the same structure without that carrier.", "At a charge of −1, it has 3 N at 2.01 Å, where Sr had 3 N at 2.57 Å and 3 Br at 3.23 Å (of which 3 Br are now 4.01 Å away), and lies 0.9 Å off the site.", "With self-interaction taken out, the study in r²SCAN traps a hole 1.12 eV from the valence-band top, at a charge of 0. Methods can differ by half an eV or more on such a carrier, even on one structure.", "These further numbers aren't settled. A state at a charge of 0 isn't counted, since a carrier is bound less than in r²SCAN with its self-interaction taken out. If it is counted, then by HSE06's own states, at 0 and −1, (0/−1) lies 0.45 eV above the valence-band top.", "No starting structure put a second hole into the first one's distortion, so a state with two may lie lower than any here, which would deepen its level or add one.", "HSE06 often makes so wide a gap too narrow, by a few tenths of an eV or, in the widest, by over 2 eV, so levels may lie further from one edge or both than is given, and one just inside the true gap may be missed."]}, "run_times": {"this_property": ["Our DFT code, r²SCAN single point (36 atoms, 16 k-points): 15 s on 4 vCPUs (Intel Xeon).", "Our DFT code, HSE06 single point (36 atoms, 2×2×2 k-mesh): 86 s on 16 vCPUs (Intel Xeon).", "Our DFT code, r²SCAN single point with band energies (36 atoms, 3×3×3 k-mesh, bands at 4 k-points): 48 s on 4 vCPUs (Intel Xeon).", "Our DFT code, r²SCAN DFPT Γ-point phonons, permittivity and Born charges with their ground state (36 atoms, 16 k-points, further k-points of its own for the field's response): 2.1 min on 16 vCPUs (Intel Xeon).", "pydefect, finite-size charge corrections, 14 runs: 2 to 7 s each on 4 vCPUs, summing to 46 s.", "Its runs, timed or not, include those on the perfect crystal, and the semilocal search for the defect's structures."]}}